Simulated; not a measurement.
{"formula": "CrPSe3S", "space_group": "C2/m", "property": "orbital make-up of the electronic states", "method": {"name": "r²SCAN+rVV10, with Löwdin's projections of the states", "program": "our DFT code", "known_error": "In our tests on 61 crystals, our DFT code and VASP agreed within 0.05 eV on a centre and 1 point on a share nine times in ten, but another choice of orbitals often changes a share by 10 to 60% of itself, and typically moves a centre by 0.1 eV, or by 0.3 for an early metal's d and 0.7 for a metal's p."}, "notes": ["Our DFT code projects the states on free atoms' orbitals, made orthogonal by Löwdin's method, and our own script averages over energy, so counts and shares are approximate.", "A shell's centre is the mean energy of the middle 80% of its filled states, over all its element's atoms, and its marks are the means around their 10% and 90% points. Its count includes its share of the bonds, so a formally empty shell has one too.", "Energies are from the valence-band top, and states are counted down to −17 eV. A shell may have gaps between its marks, so its centre is a mean and needn't be a level. Weight in a distant band can pull a mark far out, and the centre too.", "The shares of the highest filled and the lowest empty state are means over any states that are degenerate with them. Those within 0.3 eV can differ, since a flatter band nearby can outweigh that state.", "The rest of the states lies in shells that aren't named, such as most elements' outer s, or in no orbital, as between the atoms. Most metals' empty p shells aren't projected on, so their neighbours' counts and shares take in part of that weight.", "These states are calculated without spin–orbit coupling, which would split Se 4p.", "The remaining notes are on the crystal's structure and ground state.", "Without a U, the gap in r²SCAN+rVV10 of a compound with moments on an open d shell can be several times too narrow.", "r²SCAN+rVV10 can choose the wrong magnetic order, or give one to a crystal that really has none."], "values": {"filled_shells": {"Cr 3d": {"electrons_per_atom": 4.7, "centre_eV": -2.26, "lower_mark_eV": -5.0, "upper_mark_eV": -0.9}, "P 3p": {"electrons_per_atom": 2.9, "centre_eV": null, "lower_mark_eV": null, "upper_mark_eV": -3.8}, "Se 4p": {"electrons_per_atom": 4.4, "centre_eV": -2.88, "lower_mark_eV": -6.2, "upper_mark_eV": -0.7}, "S 3p": {"electrons_per_atom": 4.6, "centre_eV": -3.7, "lower_mark_eV": -7.0, "upper_mark_eV": -1.4}}, "shares_within_0.3_eV_of_the_valence_band_top_percent": {"Se 4p": 73, "Cr 3d": 16, "S 3p": 6, "P 3p": 1, "the rest": 3}, "shares_within_0.3_eV_of_the_conduction_band_bottom_percent": {"Se 4p": 32, "Cr 3d": 32, "S 3p": 7, "P 3p": 3, "the rest": 26}, "shares_of_the_highest_filled_state_percent": {"Se 4p": 79, "Cr 3d": 12, "S 3p": 8, "the rest": 2}, "shares_of_the_lowest_empty_state_percent": {"Se 4p": 36, "Cr 3d": 30, "S 3p": 6, "P 3p": 1, "the rest": 27}}, "structure": {"cell": {"a": 11.249, "b": 7.478, "c": 6.41, "beta": 92.38}, "sites": [["Cr", "4g", 0, 0.2486, 0], ["P", "4i", 0.2905, 0, 0.1606], ["Se", "4i", 0.3721, 0, 0.8448], ["Se", "8j", 0.1341, 0.2581, 0.696], ["S", "4i", 0.1052, 0, 0.1846]], "relaxed_in": "r²SCAN+rVV10", "starting_structure": "a calculated one from the Open Quantum Materials Database"}, "ground_state": {"method": "r²SCAN+rVV10", "program": "our DFT code", "energy_above_hull_meV_per_atom": 12, "magnetic_order": "antiferromagnetic"}, "notes_on_the_results": {"notes": ["Part of P 3p lies far down, among the s bands, which pull its lower mark down to −13.7 eV, and can pull its centre too, which comes out at −7.36 eV, so neither is given as a value."]}, "run_times": {"this_property": ["Our DFT code, r²SCAN+rVV10 single point with density of states (24 atoms, 75 k-points, 405-point k-mesh for the density of states, spin-polarised): 1.9 min on 16 vCPUs (AMD EPYC)."]}}